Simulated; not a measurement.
{"formula": "Th2Cr2C3", "space_group": "C2/m", "property": "plasma frequency and Fermi velocity", "method": {"name": "r²SCAN", "program": "The DFT code and BoltzTraP2 26.3.1", "known_error": "In our tests on 28 metals, its plasma frequencies missed the measured ones by 13% in the median and were mostly too high, most of all in the magnets Fe and FeSn, at 1.7 and 2.6 times the measured."}, "notes": ["BoltzTraP2 interpolated the bands from 2169 irreducible k-points. The sums over the Fermi surface are at 300 K, without spin–orbit coupling. The plasma frequency is Drude's, unscreened. All electrons are taken to have one mean free path λ, which isn't calculated. Correlations that make electrons heavier are left out.", "These are the figures of the magnetic order that is given, and can change much with that order.", "The remaining notes are on the crystal's structure and ground state.", "r²SCAN puts the magnetic metals Cr, Fe and Co too low in energy beside many of their compounds, so one that has been made can seem unstable, most of all where that element is among its competing phases.", "r²SCAN can give a metal moments that are too large, or that the real one lacks, and can choose the wrong order."], "structure": {"cell": {"a": 11.842, "b": 3.439, "c": 5.688, "beta": 116.37}, "sites": [["Th", "4i", 0.398, 0, 0.1846], ["Cr", "4i", 0.1651, 0, 0.3276], ["C", "2a", 0, 0, 0], ["C", "4i", 0.2529, 0, 0.7187]], "relaxed_in": "r²SCAN", "starting_structure": "a calculated one from the Alexandria database"}, "values": {"plasma_frequency_eV": 2.1, "rms_fermi_velocity_1e5_m_per_s": 2.39, "resistivity_times_mean_free_path_1e-16_ohm_m2": 28.5, "lowest_plasma_frequency_eV": 1.56, "highest_plasma_frequency_eV": 2.52, "resistivity_times_mean_free_path_along_best_axis_1e-16_ohm_m2": 19.6, "resistivity_times_mean_free_path_along_worst_axis_1e-16_ohm_m2": 51.8}, "ground_state": {"method": "r²SCAN", "program": "dft", "energy_above_hull_meV_per_atom": 45, "magnetic_order": "antiferromagnetic"}, "notes_on_the_results": {"notes": ["The plasma frequency is 2.52 eV along b, 2.10 at 17° from the normal to the bc plane and 1.56 at 17° from c, with a root mean square of 2.10. On their own k-mesh, these sums have 0.44 states per eV and atom at the Fermi level.", "The resistivity times λ is 19.6 × 10⁻¹⁶ Ω m² along b, 28.8 at 19° from [101] and 51.8 at 21° from c, with a harmonic mean of 28.5."]}, "run_times": {"this_property": ["r²SCAN single point with band energies, 11 runs (14 atoms, 480 k-points, spin-polarised): from 39 s (bands at 125 k-points) to 94 s (bands at 320 k-points) on 16 vCPUs (Intel Xeon), summing to 13 min.", "BoltzTraP2, band interpolation and Boltzmann transport, 4 runs (14 atoms, 16 bands): from 4 s (125 irreducible k-points) to 23 s (2,169 irreducible k-points) on 4 vCPUs (AMD EPYC), summing to 40 s.", "Together these used 3.5 vCPU-hours."]}}